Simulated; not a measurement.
{"formula": "SrMnO(BO3)", "space_group": "Pnma", "property": "dielectric response", "method": {"name": "r²SCAN+U (U = 1.7 eV on Mn) finite displacements for the vibrations and the Born charges, by forces and Berry phases, and HSE06 perturbation theory for the electronic permittivity, at 0 K, in its magnetic order", "program": "dft", "known_error": "In our tests of this method on magnetic insulators in which HSE06 gave a value, most of them with a U, the electronic permittivity was typically 5% from the measured one (12 crystals, whose mean errors reached 10%), and the static one typically 7% (15, many measured at room temperature, whose mean errors reached 21%)."}, "notes": ["Perturbation theory here doesn't take r²SCAN with spin, so the electronic permittivity is HSE06's, on the same structure.", "The indices and the reflectance, at normal incidence, hold well below the gap and above the vibrations, and the polarisability is by Clausius and Mossotti's relation. A single permittivity is a mean over directions, and the single index and the reflectance follow from the mean electronic permittivity. The principal indices are listed lowest first, and the birefringence is their spread.", "Tensors have x along a and y in the plane of a and b, and a Born tensor is that of the atom at its site's listed position, with a row for each direction of the field. An element's sites are numbered in the structure's order.", "The listed frequencies are harmonic, at Γ and transverse, with each degenerate set given once. Stability away from Γ wasn't calculated.", "The remaining notes are on the crystal's structure and ground state.", "In our tests on oxides, the gap in r²SCAN with a U missed measured ones by 0.5 eV on average, and was about as often too wide as too narrow.", "r²SCAN+U can choose the wrong magnetic order, or give one to a crystal that really has none."], "caution": "The crystal's structure or ground state is in some doubt; see the notes after the results.", "structure": {"cell": {"a": 6.152, "b": 5.986, "c": 8.987}, "sites": [["Sr", "4c", 0.0143, 0.25, 0.3521], ["Mn", "4a", 0, 0, 0], ["B", "4c", 0.1936, 0.25, 0.7427], ["O", "4c", 0.1259, 0.25, 0.0889], ["O", "4c", 0.2323, 0.25, 0.5915], ["O", "8d", 0.1725, 0.0478, 0.8168]], "relaxed_in": "r²SCAN+U (U = 1.7 eV on Mn)", "starting_structure": "a calculated one from the Open Quantum Materials Database"}, "values": {"static_permittivity": 10.8, "electronic_permittivity": 3.57, "ionic_permittivity": 7.25, "refractive_index": 1.89, "principal_refractive_indices": [1.777, 1.907, 1.98], "birefringence": 0.203, "reflectance_below_the_gap": 0.095, "electronic_polarisability_Å3_per_formula_unit": 9.12, "static_permittivity_tensor": [[10.2, 0, 0], [0, 13.6, 0], [0, 0, 8.69]], "electronic_permittivity_tensor": [[3.16, 0, 0], [0, 3.92, 0], [0, 0, 3.64]], "born_charges_e": [{"site": "Sr", "mean": 2.56, "tensor": [[2.78, 0, 0.05], [0, 2.22, 0], [0.11, 0, 2.67]]}, {"site": "Mn", "mean": 3.18, "tensor": [[2.49, 0.17, -0.19], [0.94, 4.04, 0.45], [-0.06, -0.15, 3.02]]}, {"site": "B", "mean": 2.26, "tensor": [[0.78, 0, -0.85], [0, 2.99, 0], [-0.4, 0, 3.0]]}, {"site": "O1", "mean": -2.17, "tensor": [[-1.65, 0, -0.45], [0, -3.15, 0], [-0.52, 0, -1.69]]}, {"site": "O2", "mean": -2.09, "tensor": [[-1.64, 0, 0.63], [0, -1.69, 0], [0.36, 0, -2.92]]}, {"site": "O3", "mean": -1.87, "tensor": [[-1.37, -0.1, 0.52], [-0.12, -2.2, 0.57], [0.44, 0.63, -2.04]]}], "infrared_active_frequencies_cm-1": [113, 115, 121, 133, 162, 170, 179, 199, 203, 218, 228, 242, 276, 278, 320, 340, 347, 362, 397, 401, 438, 444, 586, 596, 617, 628, 646, 671, 702, 762, 926, 932, 1197, 1223, 1227], "permittivity_that_each_adds": [0.0, 0.35, 0.01, 1.55, 0.15, 1.75, 0.48, 0.07, 0.0, 0.09, 0.11, 0.11, 0.3, 0.01, 0.35, 0.08, 0.06, 0.01, 0.0, 0.11, 0.16, 0.33, 0.5, 0.04, 0.01, 0.08, 0.0, 0.05, 0.05, 0.0, 0.01, 0.0, 0.19, 0.21, 0.02], "other_optical_frequencies_cm-1": [73, 89, 103, 106, 113, 154, 154, 159, 173, 177, 181, 194, 204, 206, 232, 253, 257, 266, 278, 312, 312, 341, 345, 354, 361, 376, 401, 529, 547, 569, 578, 611, 617, 622, 626, 642, 656, 698, 763, 916, 929, 1177, 1198, 1202, 1217, 1306], "highest_polar_longitudinal_frequency_cm-1": 1333}, "ground_state": {"method": "r²SCAN+U", "program": "dft", "energy_above_hull_meV_per_atom": 0, "magnetic_order": "ferromagnetic", "kind_of_order_is_decided_in_this_method": false}, "notes_on_the_results": {"notes": ["Of the 7.25 that the ions add to the mean permittivity, 1.75 comes from the vibration at 170 cm⁻¹ (kinetic energy 43% O and 41% Sr) and 1.55 from that at 133 cm⁻¹ (61% Mn and 29% O). The lowest vibration that adds 0.1 or more is at 115 cm⁻¹ (45% Mn, 44% Sr and 10% O), and adds 0.35. The polar vibrations' mean frequency, weighted by what each adds and taken over inverse squares, is 182 cm⁻¹.", "The lowest optical vibration's kinetic energy is 61% Sr, 27% Mn and 12% O, and the highest one's 72% B and 28% O.", "The structure's symmetry forbids piezoelectricity.", "For comparison, the crystal was relaxed again and calculated wholly in PBEsol, with a U of 3.9 eV on Mn. Its volume there is 0.8% smaller. Its gap on the k-mesh is then 1.81 eV. That gives a mean electronic permittivity of 4.18 and a static one of 11.4, with the lowest vibration at 77 cm⁻¹. That relaxation, and any run in PBEsol with phonons or Berry phases, count in this record's times, but not in its values.", "The remaining notes are on the crystal's structure and ground state.", "The magnetic order is undecided, since the lowest states are too close to rank with confidence.", "The gap depends on the order: in r²SCAN+U and on the same k-points, another state, with opposed spins and no net moment, has a gap that is 0.18 eV wider."]}, "run_times": {"this_property": ["r²SCAN+U finite-difference Γ-point phonons with their ground state (28 atoms, 75 k-points, spin-polarised): 7.2 min on 16 vCPUs (AMD EPYC).", "r²SCAN+U single point with Berry-phase polarisation, 26 runs (28 atoms, 100 k-points, spin-polarised): 14 to 71 s each on 16 vCPUs, summing to 16 min.", "HSE06 single point (28 atoms, 18 k-points, spin-polarised): 3.1 min on 16 vCPUs (AMD EPYC).", "HSE06 DFPT permittivity and Born charges with their ground state (28 atoms, 18 k-points, further k-points of its own for the field's response, spin-polarised): 4.1 min on 32 vCPUs (AMD EPYC).", "PBEsol+U single point, 2 runs (28 atoms, 36 k-points, spin-polarised): 17 to 32 s each on 4 vCPUs (AMD EPYC).", "PBEsol+U single point (28 atoms, 120 k-points, spin-polarised): 16 s on 16 vCPUs (AMD EPYC).", "PBEsol+U search for the lowest filling of the orbitals (28 atoms, 8 k-points, spin-polarised, light settings): 10 s on 4 vCPUs (AMD EPYC).", "PBEsol+U relaxation (28 atoms, 36 k-points, spin-polarised, 6 steps): 15 s on 16 vCPUs (AMD EPYC).", "PBEsol+U single point with band energies, 3 runs (28 atoms, 120 k-points, spin-polarised): from 17 s (bands at 7 k-points) to 32 s (bands at 67 k-points) on 16 vCPUs (AMD EPYC), summing to 71 s.", "PBEsol+U DFPT Γ-point phonons, permittivity and Born charges with their ground state (28 atoms, 75 k-points, further k-points of its own for the field's response, spin-polarised): 4.1 min on 16 vCPUs (Intel Xeon).", "Together these used 11 vCPU-hours."]}}